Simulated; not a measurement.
{"formula": "C4H6CaN6O8P2", "space_group": "P2_1/c", "property": "refractive index and optical absorption", "method": {"name": "r²SCAN+rVV10 by independent particles, moved to HSE06's gap, without excitons, local fields, phonons or spin–orbit coupling", "program": "dft", "known_error": "In our tests on 54 crystals with direct gaps over 1.2 eV, it missed the refractive index measured below the gap by 3% on average, while Abbe numbers were about a quarter too high, and absorption near the edge was often only half the measured."}, "notes": ["Local fields would lower the index and the absorption most for light polarised perpendicular to its layers. In our tests on four layered semiconductors, that index less the one within the layers was 0.2 to 0.6 too high, so a large birefringence may be half the real one, and a small one many times too small or of the wrong sign.", "The onsets share the error of HSE06's gap. In our tests on 19 crystals other than halides to which it gave over 6 eV, HSE06 missed the measured gap, mostly an edge of absorption, by 0.65 eV on average, and was usually too narrow.", "Coordinates of k are in the reciprocal axes of the conventional cell.", "The remaining notes are on the crystal's structure and ground state.", "The gap in r²SCAN+rVV10 is typically 20 to 30% too narrow, by our tests."], "structure": {"cell": {"a": 9.984, "b": 5.206, "c": 13.779, "beta": 122.67}, "sites": [["Ca", "2a", 0, 0, 0], ["C", "4e", 0.2406, 0.1253, 0.9175], ["C", "4e", 0.4093, 0.2072, 0.3502], ["P", "4e", 0.165, -0.0168, 0.706], ["O", "4e", 0.0338, 0.1635, 0.626], ["O", "4e", 0.1665, 0.7782, 0.1639], ["O", "4e", 0.2196, 0.1298, -0.002], ["O", "4e", 0.476, 0.5681, 0.1237], ["N", "4e", 0.1678, 0.5435, 0.3292], ["N", "4e", 0.3441, 0.1249, 0.761], ["N", "4e", 0.3439, 0.2016, 0.4168], ["H", "4e", 0.0948, 0.6733, 0.3353], ["H", "4e", 0.4002, 0.1027, 0.7176], ["H", "4e", 0.3951, 0.0831, 0.4882]], "relaxed_in": "r²SCAN+rVV10", "starting_structure": "a calculated one from the Materials Cloud three-dimensional crystals database, as copied in the data set Massive Atomic Diversity"}, "values": {"refractive_index_at_long_wavelengths": 1.62, "electronic_permittivity": 2.61, "refractive_index_at_589_nm": 1.63, "refractive_index_at_589_nm_by_polarisation": {"at 47° from a": 1.6, "along b": 1.6, "at 14° from c": 1.7}, "birefringence_at_long_wavelengths": 0.094, "birefringence_at_589_nm": 0.099, "abbe_number": 50, "onset_of_direct_absorption_at_1_per_μm_eV": 6.62, "onset_above_band_gap_eV": 0.02, "onset_of_direct_absorption_at_10_per_μm_eV": 6.69, "direct_absorption_at_589_nm_per_μm": 0, "efficiency_of_an_ideal_solar_cell_0.5_μm_thick_by_direct_absorption_percent": 0.0}, "ground_state": {"method": "r²SCAN+rVV10", "program": "dft", "energy_above_hull_meV_per_atom": 66, "magnetic_order": "none"}, "notes_on_the_results": {"notes": ["Every transition is moved up by 1.15 eV, which makes the least direct gap 6.62 eV, as in HSE06. The band gap in HSE06 is 6.59 eV, and without phonons nothing is absorbed between the two.", "The transition across r²SCAN+rVV10's least direct gap, at the zone-boundary point k = (0.5, 0.5, −0.5), is weak: its Kane energy 2|p|²/m is 0.51 eV, as a mean over polarisations. Several states lie at each end, and the Kane energy is summed over those at one end. The first transition at that point whose mean Kane energy is 1 eV or more lies 0.14 eV higher. But absorption is strong just above that gap, so the transition across the least direct gap doesn't describe the edge.", "Some polarisation reaches 1 per μm at 6.62 eV, and at 6.73 eV all of them do, a spread of 0.11 eV. The first polarisation lies at 47° from c and the last at 10° from a, 85° apart.", "Up to 14 eV, the mean ε₂, smoothed by 0.1 eV, has peaks of 2.6 at 6.9 eV, 4.9 at 7.5 eV, 1.7 at 8.2 eV and 2.4 at 12.4 eV."]}, "run_times": {"this_property": ["HSE06 single point with band energies (54 atoms, 12 k-points, bands at 6 k-points): 39 s on 16 vCPUs (AMD EPYC).", "r²SCAN+rVV10 single point with independent-particle optics (54 atoms, 30 k-points, 270 bands, k·p interpolation between the k-points): 50 s on 16 vCPUs (AMD EPYC).", "r²SCAN+rVV10 single point with independent-particle optics (54 atoms, 30 k-points, 1 k-point for the optics, 102 empty bands): 35 s on 16 vCPUs (AMD EPYC).", "Together these used 33 vCPU-minutes."]}}